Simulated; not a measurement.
{"defect": "Si in place of Al", "place": "2.4 Å from the electrode's outer plane at interface 1", "stack": "amorphous Al₂O₃ between Ru(0001) electrodes", "series": ["Si in place of the oxide's cation, in a stack of amorphous Al₂O₃ between Ru(0001) electrodes, by its depth", "Impurities in place of the oxide's cation at interface 1, in a stack of amorphous Al₂O₃ between Ru(0001) electrodes, by the element", "Si in place of the oxide's cation at the interface, for amorphous Al₂O₃ between electrodes, by the electrode"], "model": "The clean cell has 215 atoms and an area of 95 Å², with sides of 9.8 and 9.8 Å. It repeats the electrode and the oxide with no vacuum, so it's a shorted capacitor with two interfaces, whose outer planes of metal are 18.9 Å apart. The electrode is 5 atomic planes of hcp Ru(0001). It has r²SCAN's lattice. The oxide has its exact formula, with no further oxygen for the electrode. So thin a glass lies partly in layers along the electrodes. The learned potential PET-MAD melted the oxide and cooled it over 19 ps to its bulk's density, with springs that kept the electrode whole and the layers from mixing. r²SCAN took the lowest of 3 such stacks, tried 14 local disturbances on it (none of the last round lowered it by over 0.06 eV), and relaxed its atoms and period. It is one model, and a real interface has many structures. A barrier comes from a straight line through the oxide's inner potentials, extended towards the metal, though in a glass they can bend. ", "method": "Plane-wave PAW DFT, with waves that fade out about a cutoff of 510 eV and end at 561, a shifted 2×2×1 k-mesh and 0.2 eV of Gaussian smearing, extrapolated to none. The meta-GGA r²SCAN relaxed all the atoms. The screened hybrid HSE06, the meta-GGA LAK and the GGA PBEsol are single points on its structures. Each functional's last run had a search for lower electronic states, and a free spin unless a note says otherwise. A hybrid gives the oxide the widest gap of these, and is the least suited to the metal. The learned potential PET-MAD relaxed 11 starts at this site. r²SCAN relaxed 3 of the resulting forms. Before r²SCAN's lowest form was chosen, another learned potential relaxed 64 distortions of the best so far, and r²SCAN relaxed 2 of the new forms that it gave. The lattice is the clean stack's. Every formation energy includes r²SCAN's step to a 4×4×1 mesh, which is −0.01 eV. The oxide's band edges are its bulk's in the same functional, lined up by the potential at its inner atoms. A glass's lie in the tails of its bands. The cell is neutral, so any charge on the defect comes from the electrodes, whose Fermi level sets it. Every value is for this cell's 10.5 × 10¹³ defects per cm², with no correction to a lone defect. Inside the oxide that density favours smaller charges, lowers a positive defect's levels and raises a negative one's. No value has vibrations or temperature.", "known_errors": "Against 10 measured barriers for electrons, in stacks with stoichiometric interfaces, HSE06 was 1.34 eV off on average (42% of their size), mostly too low. That failed our check, as it did no better between like cases than predicting no change. Against 8 measured barriers for electrons, in stacks with oxidised interfaces, HSE06 was 0.80 eV off on average (25% of their size), mostly too low. That failed our check, as it did no better between like cases than predicting no change. A defect's shift of the barrier had the measured sign in 9 of 9 cases in HSE06, as a median over sites, though 7 of those medians were under 0.1 eV. No formation energy or size of a shift was checked. Where this model's barriers differ from a real gate's, a defect inside the oxide can take another charge there, and its energy differs by about its charge times that. In r²SCAN, doubling the cell's area (at one k-point) lowered the formation energies of charged defects inside the oxide by 0.07 to 0.21 eV in HfO₂ (four cases, averaging 3.5% of their mean size) and by 0.4 to 0.5 eV in SiO₂ (three, 23%). It moved two in amorphous Al₂O₃ by −0.1 and +0.7 eV, the second of which had rebuilt the small cell's glass, and two at an interface by up to 0.06 eV. A harder search, from other random starts, agreed within 0.02 eV in 22 of 23 sampled cases, and lowered one O vacancy in a glass by 1.4 eV (23%). Both used only PET-MAD. Further starts from another learned potential lowered 5 of 50 cases by over 0.1 eV, by a median of 0.4 eV (19%) and up to 4.8, and the method says whether this case had those. No search annealed, so a lower form can still be missed, above all in a glass.", "notes": ["With a free spin HSE06 makes a false magnet of this electrode (0.30 μB on its average atom), so its values here have no spin."], "conventions": "A formation energy exchanges atoms with Si and fcc Al. A solid element has its r²SCAN structure and no spin, and a hybrid's energy for a metal is a doubtful zero. Edges and peaks count from the Fermi level, and the near atoms' places from the defect, with z rising through the oxide from interface 1 to 2. The barrier runs from the Fermi level to the oxide's conduction edge. The bands' shift fades towards a far electrode because the two are shorted. The barrier's shift follows that of the bands back to the nearer interface, and a positive one raises the electrode's effective work function. A peak is one in the density of Kohn–Sham states on the oxide's atoms near the defect, between −5 and +2.8 eV, and isn't a charge transition level. An orbital of both spins that lay wholly on those atoms would count as two states.", "the_site_in_the_clean_stack_in_r²SCAN": [{"atom": "Al153", "bonds_angstrom": ["O 1.76", "O 1.85", "O 1.89", "Ru 2.59", "Ru 2.91"], "bader_charge": 2.27}], "formation_energy_eV": {"HSE06": 0.95, "LAK": 1.25, "r²SCAN": 1.11, "PBEsol": 0.77}, "shift_of_that_barrier_eV": {"HSE06": -0.28, "LAK": -0.27, "r²SCAN": -0.27, "PBEsol": -0.25}, "agreement_of_the_functionals": {"formation_energy": "the same sign in all, with a spread of 0.48 eV, or 47% of its mean size", "shift_of_the_barrier": "the same sign in all, with a spread of 0.03 eV, or 11% of its mean size"}, "relaxed_structure": {"r²SCAN": {"bonds_angstrom": {"Si216": {"O149": 1.68, "O106": 1.75, "O166": 1.83, "Ru74": 2.39}}, "largest_move_of_a_host_atom_angstrom": {"within 5 Å": 0.18, "beyond": 0.09}, "near_atoms_angstrom": {"Si216": [0.0, 0.0, 0.0], "O149": [-0.42, 1.52, 0.58], "O106": [-1.15, -1.0, 0.87], "O166": [1.27, -0.38, 1.26], "Ru74": [-0.16, -0.84, -2.23], "Al211": [-0.62, -2.73, 0.5], "Ru73": [0.59, 1.71, -2.39], "Al136": [-0.29, 2.26], "Al126": [1.02, 0.43, 2.92], "Al79": [2.16, -1.94, 1.36], "O128": [1.2, -2.99, 0.29], "Al209": [0.57, 3.05, 1.16], "Ru62": [-2.12, 1.08, -2.36], "Ru70": [2.45, -0.22, -2.36], "Al160": [-2.12, 2.53, 0.88], "O185": [-0.67, 0.07, 3.42], "O97": [1.32, 2.08, 2.47]}}}, "other_minima_without_the_electronic_search": {"r²SCAN": [{"eV_higher": 0.16, "bonded_to": "three Ru and two O"}, {"eV_higher": 0.53, "bonded_to": "three O and two Ru"}, {"eV_higher": 0.57, "bonded_to": "three O and one Ru"}]}, "electrons": {"HSE06": {"those_edges_as_the_layer_of_defects_shifts_them_eV": {"valence": -3.24, "conduction": 2.2}, "peaks_that_it_adds_in_that_gap": "none found", "bader_electrons_gained_by_the_electrode": -0.2, "bader_charges": {"Si216": 2.14, "O149": -1.71, "O106": -1.75, "O166": -1.72, "Ru74": -0.29}, "their_changes_from_the_clean_stack": {"O149": 0.0, "O106": 0.0, "O166": 0.02, "Ru74": 0.28}, "shift_of_the_oxide's_bands_eV_by_distance_from_that_interface": {"5 Å": -0.22, "8 Å": -0.16, "10 Å": -0.14, "13 Å": -0.08, "15 Å": -0.04}}, "LAK": {"those_edges_as_the_layer_of_defects_shifts_them_eV": {"valence": -2.64, "conduction": 1.84}, "peaks_that_it_adds_in_that_gap": "none found", "bader_electrons_gained_by_the_electrode": -0.27, "bader_charges": {"Si216": 2.1, "O149": -1.72, "O106": -1.76, "O166": -1.73, "Ru74": -0.26}, "their_changes_from_the_clean_stack": {"O149": 0.0, "O106": 0.0, "O166": 0.01, "Ru74": 0.34}, "spin_on_the_near_atoms_muB": 0.02, "shift_of_the_oxide's_bands_eV_by_distance_from_that_interface": {"5 Å": -0.21, "8 Å": -0.15, "10 Å": -0.13, "13 Å": -0.08, "15 Å": -0.04}}, "r²SCAN": {"those_edges_as_the_layer_of_defects_shifts_them_eV": {"valence": -2.52, "conduction": 1.85}, "peaks_that_it_adds_in_that_gap": "none found", "bader_electrons_gained_by_the_electrode": -0.24, "bader_charges": {"Si216": 2.12, "O149": -1.71, "O106": -1.75, "O166": -1.73, "Ru74": -0.28}, "their_changes_from_the_clean_stack": {"O149": 0.0, "O106": 0.01, "O166": 0.02, "Ru74": 0.3}, "spin_on_the_near_atoms_muB": 0.0, "shift_of_the_oxide's_bands_eV_by_distance_from_that_interface": {"5 Å": -0.2, "8 Å": -0.15, "10 Å": -0.13, "13 Å": -0.08, "15 Å": -0.03}}, "PBEsol": {"oxide_edges_nearest_the_defect_in_the_clean_stack_eV": {"valence": -2.0}, "those_edges_as_the_layer_of_defects_shifts_them_eV": {"valence": -2.19, "conduction": 1.43}, "peaks_that_it_adds_in_that_gap": "none found", "bader_electrons_gained_by_the_electrode": -0.17, "bader_charges": {"Si216": 2.08, "O149": -1.67, "O106": -1.71, "O166": -1.69, "Ru74": -0.28}, "their_changes_from_the_clean_stack": {"O149": 0.0, "O106": 0.01, "O166": 0.02, "Ru74": 0.23}, "spin_on_the_near_atoms_muB": 0.0, "shift_of_the_oxide's_bands_eV_by_distance_from_that_interface": {"5 Å": -0.19, "8 Å": -0.14, "10 Å": -0.12, "13 Å": -0.07, "15 Å": -0.03}}}, "run_times": ["search of the defect's forms with the learned potential PET-MAD (215 atoms): 144 s on 16 vCPUs (Intel Xeon).", "relaxation with r²SCAN, 6 runs (215 atoms): 51 to 482 s each on 16 vCPUs (AMD EPYC, AMD EPYC 9755, Intel Xeon).", "single point with r²SCAN, 4 runs (215 atoms): 232 to 889 s each on 16 vCPUs (AMD EPYC, AMD EPYC 9755, Intel Xeon).", "relaxations with a learned potential, and not DFT (215 atoms): 8 s on one shared H100.", "single point with HSE06 (215 atoms): 897 s on one H200.", "single point with HSE06, 2 runs (215 atoms): 46 to 49 s each on one H100.", "single point with LAK, 2 runs (215 atoms): 1,353 to 1,598 s each on 16 vCPUs (AMD EPYC).", "single point with PBEsol, 2 runs (215 atoms): 260 to 557 s each on 16 vCPUs (AMD EPYC, Intel Xeon)."]}